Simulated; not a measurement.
{"formula": "Na2CdSiS4", "space_group": "I-4", "property": "orbital make-up of the electronic states", "method": {"name": "r²SCAN, with Löwdin's projections of the states", "program": "our DFT code", "known_error": "In our tests on 61 crystals, our DFT code and VASP agreed within 0.05 eV on a centre and 1 point on a share nine times in ten, but another choice of orbitals often changes a share by 10 to 60% of itself, and typically moves a centre by 0.1 eV, or by 0.3 for an early metal's d and 0.7 for a metal's p."}, "notes": ["Our DFT code projects the states on free atoms' orbitals, made orthogonal by Löwdin's method, and our own script averages over energy, so counts and shares are approximate.", "A shell's centre is the mean energy of the middle 80% of its filled states, over all its element's atoms, and its marks are the means around their 10% and 90% points. Its count includes its share of the bonds, so a formally empty shell has one too.", "In our tests against measurement (in arXiv:1505.05245 and arXiv:2007.11150), r²SCAN put the d states of Zn and Cd 1.6 to 3.2 eV too high.", "Energies are from the valence-band top, and states are counted down to −17 eV. A shell may have gaps between its marks, so its centre is a mean and needn't be a level. Weight in a distant band can pull a mark far out, and the centre too.", "The shares of the highest filled and the lowest empty state are means over any states that are degenerate with them. Those within 0.3 eV can differ, since a flatter band nearby can outweigh that state.", "The remaining notes are on the crystal's structure and ground state.", "The gap in r²SCAN is typically 20 to 30% too narrow, by our tests."], "caution": "Some of these results are doubtful; see the notes after them.", "values": {"filled_shells": {"Cd 4d": {"electrons_per_atom": 10.0, "centre_eV": -7.42, "lower_mark_eV": -7.7, "upper_mark_eV": -6.9}, "Si 3p": {"electrons_per_atom": 2.2, "centre_eV": null, "lower_mark_eV": null, "upper_mark_eV": -2.7}, "S 3p": {"electrons_per_atom": 5.0, "centre_eV": -1.72, "lower_mark_eV": -4.5, "upper_mark_eV": -0.3}}, "shares_within_0.3_eV_of_the_valence_band_top_percent": {"S 3p": 95, "Cd 4d": 2, "the rest": 2}, "shares_within_0.3_eV_of_the_conduction_band_bottom_percent": {"S 3p": 11, "the rest": 89}, "shares_of_the_highest_filled_state_percent": {"S 3p": 96, "Cd 4d": 2, "the rest": 2}, "shares_of_the_lowest_empty_state_percent": {"S 3p": 7, "the rest": 93}}, "structure": {"cell": {"a": 6.317, "c": 9.669}, "sites": [["Na", "2a", 0, 0, 0], ["Na", "2c", 0, 0.5, 0.25], ["Cd", "2b", 0, 0, 0.5], ["Si", "2d", 0, 0.5, 0.75], ["S", "8g", 0.192, 0.2867, 0.6339]], "relaxed_in": "r²SCAN", "starting_structure": "a calculated one, made by putting other elements into a structure from the Materials Project or the Crystallography Open Database and relaxing it with the learned potential PET-OMat"}, "ground_state": {"method": "r²SCAN", "program": "our DFT code", "energy_above_hull_meV_per_atom": 20, "magnetic_order": "none"}, "notes_on_the_results": {"notes": ["Part of Si 3p lies far down, among the s bands, which pull its lower mark down to −12.0 eV, and can pull its centre too, which comes out at −6.38 eV, so neither is given as a value.", "The rest of the states lies in shells that aren't named, such as most elements' outer s, or in no orbital, as between the atoms. At the conduction-band bottom it is so large that the named shells are a poor description. Most metals' empty p shells aren't projected on, so their neighbours' counts and shares take in part of that weight.", "The remaining notes are on the crystal's structure and ground state.", "The crystal's relaxation began in space group C2 with 8 atoms in the primitive cell, and ended within 0.03 Å of the higher symmetry of space group I-4."]}, "run_times": {"this_property": ["Our DFT code, r²SCAN single point with density of states (8 atoms, 5×5×5 k-mesh, 12×12×12 k-mesh for the density of states): 23 s on 16 vCPUs (AMD EPYC)."]}}